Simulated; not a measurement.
{"formula": "Na2La2Ti3O10", "space_group": "I4/mmm", "property": "Seebeck coefficient against doping and temperature", "of": {"carriers": "holes"}, "method": {"name": "Boltzmann equation at a constant relaxation time, on r²SCAN's bands with spin–orbit coupling", "program": "The DFT code and BoltzTraP2 26.3.1", "known_error": "In our only tests with gaps over 1 eV in r²SCAN, on three oxides and TiCoSb, whose gaps reach 2.2 eV, it fell short of all 14 measured coefficients, typically by a third. Our checks add no k-points between the lines that a note describes, so a value can occasionally be off by several times what they show, above all where many bands cross near an edge, as in a supercell."}, "notes": ["Each mass is that of one parabolic band with as many holes and the same conductivity or Seebeck coefficient.", "The values without an axis are for grains of all orientations side by side.", "While one sign of carrier conducts, the coefficient depends on how the relaxation time changes with energy, and not on its length. The second set of values has scattering in proportion to the density of states, which in doped crystals missed measurements by more, nearly always falling short, and sometimes had the wrong sign.", "Doping only moves the Fermi level in the static crystal's bands, which is crude at 10²¹ per cm³. Phonon drag and polarons are left out, and whether the crystal can be so doped or so heated isn't calculated.", "The remaining notes are on the crystal's structure and ground state.", "The gap in r²SCAN is typically 20 to 30% too narrow, by our tests."], "caution": "Some of these results are doubtful; see the notes after them.", "structure": {"cell": {"a": 3.843, "c": 28.59}, "sites": [["Na", "4e", 0, 0, 0.2886], ["La", "4e", 0, 0, 0.4246], ["Ti", "2a", 0, 0, 0], ["Ti", "4e", 0, 0, 0.1485], ["O", "4c", 0, 0.5, 0], ["O", "4e", 0, 0, 0.0674], ["O", "4e", 0, 0, 0.2092], ["O", "8g", 0, 0.5, 0.134]], "relaxed_in": "r²SCAN", "starting_structure": "a measured one from the Crystallography Open Database"}, "values": {"net_doping_per_cm3": [1e+18, 1e+19, 1e+20, 1e+21], "seebeck_coefficient_microvolt_per_K": {"300 K": [773, 574, 378, 189], "600 K": [833, 635, 436, 238], "900 K": [862, 663, 465, 266]}, "seebeck_coefficient_with_scattering_by_density_of_states_microvolt_per_K": {"300 K": [696, 499, 308, 161], "600 K": [820, 621, 424, 235], "900 K": [857, 659, 461, 264]}, "seebeck_coefficient_by_axis_microvolt_per_K": {"a": {"300 K": [776, 577, 380, 191], "600 K": [835, 637, 438, 240], "900 K": [863, 664, 466, 267]}, "c": {"300 K": [725, 527, 333, 153], "600 K": [784, 586, 388, 188], "900 K": [832, 633, 435, 239]}}, "conductivity_over_relaxation_time_1e18_per_ohm_m_s": {"300 K": [0.0086, 0.086, 0.86, 8.3], "600 K": [0.0077, 0.077, 0.77, 7.6], "900 K": [0.007, 0.07, 0.7, 6.9]}, "conductivity_over_relaxation_time_by_axis_1e18_per_ohm_m_s": {"a": {"300 K": [0.012, 0.12, 1.2, 12], "600 K": [0.011, 0.11, 1.1, 11], "900 K": [0.01, 0.1, 1.0, 10]}, "c": {"300 K": [0.0015, 0.015, 0.14, 1.2], "600 K": [0.00089, 0.0089, 0.088, 0.79], "900 K": [0.00067, 0.0067, 0.066, 0.62]}}, "fermi_level_below_the_valence_band_top_eV": {"300 K": [-0.16, -0.1, -0.04, 0.03], "600 K": [-0.38, -0.26, -0.14, -0.01], "900 K": [-0.61, -0.43, -0.26, -0.07]}, "conductivity_mass_in_electron_masses": {"300 K": [3.3, 3.3, 3.3, 3.4], "600 K": [3.6, 3.7, 3.7, 3.7], "900 K": [4.0, 4.0, 4.0, 4.1]}, "seebeck_mass_in_electron_masses": {"300 K": [8.7, 8.7, 8.7, 8.8], "600 K": [6.9, 6.9, 6.9, 6.6], "900 K": [5.8, 5.8, 5.8, 5.6]}, "highest_power_factor_over_relaxation_time_1e10_W_per_m_K2_s": {"300 K": 30, "600 K": 43, "900 K": 49}, "doping_at_that_power_factor_per_cm3": {"300 K": 1e+21, "600 K": 1e+21, "900 K": 1e+21}, "seebeck_coefficient_at_that_power_factor_microvolt_per_K": {"300 K": 189, "600 K": 238, "900 K": 266}, "gap_of_these_bands_eV": 2.59}, "ground_state": {"method": "r²SCAN", "program": "dft", "energy_above_hull_meV_per_atom": 6, "magnetic_order": "none"}, "notes_on_the_results": {"notes": ["The bands have a gap of 2.59 eV, against a gap of 2.59 eV without spin–orbit coupling. r²SCAN puts empty f bands too low and filled ones too high, so these results would be unreliable if the narrow f bands of La lay near a band edge, which this calculation doesn't tell.", "The sums count the calculated bands' states within 1.2 eV of the band edges, with BoltzTraP2's limit on the Fermi function's argument (fd._FD_XMAX) set to 60. For the second set, our script finds the mean squared velocity at each energy in bins of 0.005 meV, on up to eight randomly shifted k-meshes.", "BoltzTraP2 interpolated the bands from 496 k-points that symmetry leaves distinct, and misses further points near the edges by about 1 meV. The crystal's lattice planes lie up to 14.3 Å apart, so each k-point near a band edge was put on a line of 16 across the zone, at right angles to those planes. As a check, the sums were repeated with lines of half as many, and with a Fourier series that is smoother from one line to the next, each time with other random shifts. That changes the given tables of Seebeck coefficients and conductivities by 3% or less, with a coefficient's size taken as at least 86 μV/K and at most 500.", "The highest power factor is sought among the dopings of 10¹⁷ to 10²¹ per cm³ that give the coefficient the carriers' own sign, and leave the Fermi level within 0.5 eV of the gap. At 300, 600 and 900 K it is still rising at one of those limits."]}, "run_times": {"this_property": ["r²SCAN+SOC single point with band energies, 3 runs (17 atoms, 49 k-points): from 20 s (bands at 42 k-points) to 38 s (bands at 101 k-points) on 16 vCPUs (Intel Xeon), summing to 79 s.", "r²SCAN+SOC single point with band energies, 2 runs (17 atoms, 49 k-points): 47 s (bands at 182 k-points) and 1.7 min (bands at 183 k-points) on 16 vCPUs (Intel Xeon).", "BoltzTraP2, band interpolation and Boltzmann transport, 3 runs (17 atoms, 17 bands): from 28 s (272 irreducible k-points) to 43 s (496 irreducible k-points) on 4 vCPUs (AMD EPYC), summing to 1.9 min.", "Together these used 68 vCPU-minutes."]}}